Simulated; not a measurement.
{"formula": "RbCeNiSe3", "space_group": "Cmcm", "property": "effective masses", "method": {"name": "r²SCAN+rVV10 without spin–orbit coupling or phonons, as the bare bands' conductivity masses, averaged over each edge's carriers at 300 K", "program": "The DFT code and BoltzTraP2 26.3.1"}, "notes": ["A carrier's mass is the harmonic mean over directions.", "The distance to the next band is the least at one k-point, among the states within 0.1 eV of the edge.", "The masses are averaged over magnetic domains.", "The moments are held in their order, which a real crystal may have lost at 300 K. Another order, even of nearly the same energy, can halve or double a heavy mass.", "Values are capped at 50 mₑ. A heavier mass is only rough, and the interpolation's noise can make it far too light.", "The remaining notes are on the crystal's structure and ground state.", "r²SCAN leaves the 4f electron of trivalent Ce at the Fermi level, which can make an insulator a metal. A partly filled 4f shell has several states in r²SCAN, and a calculation can end in one that is up to 0.1 eV per atom above the lowest.", "r²SCAN's large moments can open a gap in a chalcogenide or pnictide of Fe, Co or Ni that is really a metal, as FeSe is, though a real gap may also be over twice as wide.", "r²SCAN+rVV10 can choose the wrong magnetic order, or give one to a crystal that really has none."], "caution": "Some of these results are doubtful; see the notes after them.", "structure": {"cell": {"a": 4.134, "b": 14.727, "c": 10.901}, "sites": [["Rb", "4c", 0, 0.2597, 0.25], ["Ce", "4a", 0, 0, 0], ["Ni", "4c", 0, 0.5361, 0.25], ["Se", "4c", 0, 0.9449, 0.25], ["Se", "8f", 0, 0.3739, 0.5663]], "relaxed_in": "r²SCAN+rVV10", "starting_structure": "a calculated one from the Alexandria database"}, "values": {"electron_mass_mₑ": 14, "electron_masses_by_direction_mₑ": {"along c": 7.1, "along a": 16, "along b": "over 50"}, "electron_density_of_states_mass_mₑ": 8.5, "effective_density_of_conduction_states_at_300_K_per_cm3": 6.2e+20, "distance_to_the_next_conduction_band_of_its_spin_eV": 0.0, "hole_mass_mₑ": 8.9, "hole_masses_by_direction_mₑ": {"along a": 4.7, "along c": 11, "along b": 29}, "hole_density_of_states_mass_mₑ": 10, "effective_density_of_valence_states_at_300_K_per_cm3": 8e+20, "distance_to_the_next_valence_band_of_its_spin_eV": 0.0}, "ground_state": {"method": "r²SCAN+rVV10", "program": "dft", "energy_above_hull_meV_per_atom": 53, "magnetic_order": "antiferromagnetic"}, "notes_on_the_results": {"notes": ["Electrons: 7.11 mₑ along c, 16.0 along a and 180 along b, with a harmonic mean of 14.4. Their density-of-states mass, with all bands and valleys, is 8.45 mₑ. At the edge's own wavevector, the next band of its spin lies 0.11 eV higher. Among the states within 0.1 eV of the edge, that vertical distance falls to zero.", "HSE06 puts a band edge in another valley, so the masses may differ from these.", "The gap of these bands, 0.49 eV, is well under HSE06's, 1.18, but HSE06 can overstate the gaps of such compounds, so either may be the nearer.", "The real crystal may be a metal, without these band edges.", "The conduction band may be cerium's 4f, which r²SCAN misplaces.", "The magnetic cell is twice as large as the crystal's primitive cell. That folds the bands, so the next band can be the same one, brought from another wavevector.", "The remaining notes are on the crystal's structure and ground state.", "In its magnetic order, a distortion strains the crystal by up to 0.4% and shifts atoms by up to 0.08 Å, which is averaged out in the structure that is given."], "on_the_method": {"known_error": "We have no test on magnets or on bands as narrow as its electrons' and holes', whose masses depend strongly on the functional, and whose real carriers often hop as small polarons."}}, "run_times": {"this_property": ["r²SCAN+rVV10 single point with band energies, 8 runs (24 atoms, 72 k-points, spin-polarised): from 39 s (bands at 1 k-point) to 5.8 min (bands at 160 k-points) on 16 vCPUs, summing to 22 min.", "BoltzTraP2, band interpolation and Boltzmann transport (24 atoms, 48 bands, 440 irreducible k-points): 11 s on 4 vCPUs (Intel Xeon).", "Together these used 5.9 vCPU-hours."]}}